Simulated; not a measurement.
{"formula": "Na2Fe(PO4)F", "space_group": "Pbcn", "property": "refractive index and optical absorption", "method": {"name": "r²SCAN+U by independent particles, moved to HSE06's gap, without excitons, local fields, phonons or spin–orbit coupling", "program": "dft", "known_error": "We have no test on magnets, and in our tests on 54 other crystals with direct gaps over 1.2 eV, it missed the refractive index measured below the gap by 3% on average."}, "notes": ["In a magnet one shift for all transitions is crude, and those within an ion's own shell, which colour many such crystals, are missing.", "The onsets share the error of HSE06's gap. In our tests on 44 magnetic insulators of 3d metals, HSE06 missed the measured gap, mostly an edge of absorption, by 0.7 eV on average, and was usually too wide.", "The remaining notes are on the crystal's structure and ground state.", "In our tests on oxides, the gap in r²SCAN with a U missed measured ones by 0.5 eV on average, and was about as often too wide as too narrow.", "r²SCAN+U can choose the wrong magnetic order, or give one to a crystal that really has none."], "caution": "The crystal's structure or ground state is in some doubt; see the notes after the results.", "structure": {"cell": {"a": 5.166, "b": 13.868, "c": 11.82}, "sites": [["Na", "8d", 0.2353, 0.2439, 0.1721], ["Na", "8d", 0.2372, 0.3753, 0.9153], ["Fe", "8d", 0.2309, 0.4904, 0.6742], ["P", "8d", 0.2008, 0.1198, 0.9132], ["O", "8d", 0.0986, 0.1061, 0.6014], ["O", "8d", 0.1651, 0.4644, 0.3498], ["O", "8d", 0.218, 0.2832, 0.3644], ["O", "8d", 0.2338, 0.3856, 0.5401], ["F", "4c", 0, 0.1036, 0.25], ["F", "4c", 0, 0.6226, 0.25]], "relaxed_in": "r²SCAN+U (U = 2.5 eV on Fe)", "starting_structure": "a calculated one from the Materials Project"}, "values": {"refractive_index_at_long_wavelengths": 1.59, "electronic_permittivity": 2.54, "refractive_index_at_589_nm": 1.61, "refractive_index_at_589_nm_by_polarisation": {"along a": 1.61, "along b": 1.6, "along c": 1.61}, "birefringence_at_long_wavelengths": 0.008, "birefringence_at_589_nm": 0.009, "abbe_number": 56, "onset_of_direct_absorption_at_1_per_μm_eV": 3.84, "onset_above_band_gap_eV": 0.16, "onset_of_direct_absorption_at_10_per_μm_eV": 7.24, "direct_absorption_at_589_nm_per_μm": 0, "efficiency_of_an_ideal_solar_cell_0.5_μm_thick_by_direct_absorption_percent": 0.2}, "ground_state": {"method": "r²SCAN+U", "program": "dft", "energy_above_hull_meV_per_atom": 0, "magnetic_order": "ferromagnetic", "kind_of_order_is_decided_in_this_method": false}, "notes_on_the_results": {"notes": ["Every transition is moved up by 0.64 eV, which makes the least direct gap 3.68 eV, as in HSE06. That is also its band gap.", "The transition across r²SCAN+U's least direct gap, at Γ, is weak: its Kane energy 2|p|²/m is 0.02 eV, as a mean over polarisations (0.02 along a, 0.00 along b and 0.03 along c). That is summed over the 2 transitions within about 0.03 eV of the lowest. No transition at that point up to 3.0 eV higher has a mean Kane energy of 1 eV.", "Some polarisation reaches 1 per μm at 3.80 eV, and each has done so by 5.94 eV. But they don't all reach it at once until 6.12 eV. By axis, it is first reached at 3.80 eV along a, 5.94 eV along b and 4.08 eV along c.", "The remaining notes are on the crystal's structure and ground state.", "The magnetic order is undecided, since the lowest states are too close to rank with confidence."]}, "run_times": {"this_property": ["HSE06 single point with band energies (72 atoms, 6 k-points, bands at 6 k-points, spin-polarised): 2.2 min on 32 vCPUs (AMD EPYC).", "r²SCAN+U single point with independent-particle optics (72 atoms, 60 k-points, 30-point k-mesh for the optics, 528 bands, k·p interpolation between the k-points, spin-polarised): 3.6 min on 16 vCPUs (AMD EPYC).", "r²SCAN+U single point with independent-particle optics (72 atoms, 60 k-points, 1 k-point for the optics, 146 empty bands, spin-polarised): 6.8 min on 16 vCPUs (AMD EPYC).", "Together these used 4.0 vCPU-hours."]}}